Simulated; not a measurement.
{"formula": "NaCdSb", "space_group": "Pnma", "property": "surface energy and band edges", "of": {"face": "(1 0 0)", "termination": "Na, with Cd at 1.30 Å beneath it as cut"}, "method": {"name": "r²SCAN+rVV10 on a slab, with HSE06 for the band edges that are marked so", "program": "dft", "known_error": "In our tests on ten faces, ionisation energies were on average 0.4 eV off in HSE06 and 0.8 in r²SCAN, and up to 1.1 and 1.7 too low (MgO), and seven faces' affinities 0.3 and 0.4 eV off on average, and up to 0.9 and 1.2; the surface energy is untested."}, "notes": ["The cut isn't flat, but goes round some atoms.", "The slab is bare and stoichiometric. A learned potential (PET-OMat) chose its cut and starting positions, from which r²SCAN+rVV10 relaxed it, with its middle held. A reconstruction may have been missed.", "The remaining notes are on the crystal's structure and ground state.", "A real form can lie above another if it is made at high pressure or temperature. DFT can also misrank two forms, as r²SCAN puts rutile above anatase, and hcp Co above bcc.", "The ground state's two gaps alone don't show whether spin–orbit coupling has inverted the bands.", "With spin–orbit coupling a gap in r²SCAN+rVV10 is usually too narrow, unless the bands are inverted, so it needn't be nearer the real one than the gap without."], "caution": "Some of these results are doubtful; see the notes after them.", "structure": {"cell": {"a": 7.922, "b": 4.71, "c": 8.49}, "sites": [["Na", "4c", 0.0148, 0.25, 0.1806], ["Cd", "4c", 0.1495, 0.25, 0.5761], ["Sb", "4c", 0.2747, 0.25, 0.8943]], "relaxed_in": "r²SCAN+rVV10", "starting_structure": "a calculated one from the Materials Project", "slab": {"atoms": 36, "thickness_A": 23.8, "surface_cell": {"a": 4.71, "b": 8.49, "gamma": 90.0}}}, "values": {"surface_energy_J_per_m2": 0.53, "ionisation_energy_eV": 3.12, "electron_affinity_eV": 2.73, "ionisation_energy_hse06_eV": 3.2, "electron_affinity_hse06_eV": 2.58, "gap_at_face_eV": 0.4, "tensile_surface_stress_averaged_over_directions_N_per_m": 0.0, "outer_atoms_move_out_from_slab_middle_A": {"Na": -0.54}}, "ground_state": {"method": "r²SCAN+rVV10", "program": "dft", "energy_above_hull_meV_per_atom": 10, "magnetic_order": "none"}, "notes_on_the_results": {"notes": ["The cut breaks 15.0 Na–Sb (3.19 to 3.41 Å) and 5.0 Cd–Sb (2.98 Å) bonds per nm², besides 15.0 Na–Cd (3.52 to 3.66 Å) and 5.0 Na–Na (3.87 Å) contacts, for the two new faces together.", "The values leave out spin–orbit coupling, which takes the crystal's gap from 0.40 to 0.22 eV, and can move both band edges. If it inverts the bands, the real face may have states that cross the gap.", "Another cut of this face gives 0.45 J/m².", "The remaining notes are on the crystal's structure and ground state.", "The crystal lies 10 meV per atom above another structure of this formula, one from our own calculations in space group P6_3mc.", "In r²SCAN+rVV10, a gap as narrow as this crystal's is often half the real one, or less."]}, "run_times": {"this_property": ["The learned potential PET-OMat, first guess at the structure, which DFT may not use (12 atoms): 9 s on 4 vCPUs (AMD EPYC).", "The learned potential PET-OMat, screening and relaxations of candidate slabs, 3 runs (at most 128 atoms): from 40 s (1 face) to 4.3 min (13 faces) on 16 vCPUs (AMD EPYC), summing to 6.0 min.", "r²SCAN+rVV10 relaxation in a fixed cell, 8 runs (cell with vacuum): from 18 s (36 atoms, 15 k-points, 2 steps) to 36 s (36 atoms, 15 k-points, 5 steps) on 16 vCPUs (AMD EPYC), summing to 3.4 min.", "r²SCAN+rVV10 single point, 8 runs (cell with vacuum): from 15 s (24 atoms, 24 k-points) to 35 s (36 atoms, 24 k-points) on 16 vCPUs (AMD EPYC), summing to 3.2 min.", "r²SCAN+rVV10 single point, 7 runs: from 10 s (12 atoms, 108 k-points) to 39 s (24 atoms, 12 k-points, cell with vacuum) on 4 vCPUs (AMD EPYC), summing to 2.6 min.", "r²SCAN+rVV10 single point with band energies, 4 runs (36 atoms, cell with vacuum): from 45 s to 68 s (both of those: 24 k-points, bands at 22 k-points) on 16 vCPUs (AMD EPYC), summing to 3.6 min.", "r²SCAN+rVV10 single point with band energies, 2 runs (12 atoms, bands at 1 k-point): 9 s (54 k-points) and 12 s (72 k-points) on 4 vCPUs (AMD EPYC).", "HSE06 single point with band energies (12 atoms, 54 k-points, bands at 2 k-points): 24 s on 16 vCPUs (AMD EPYC).", "HSE06 single point, 4 runs (24 atoms, cell with vacuum): from 47 s (8 k-points) to 68 s (12 k-points) on 16 vCPUs (AMD EPYC), summing to 4.0 min.", "Together these used 5.7 vCPU-hours.", "These runs were for 4 cuts of its faces together."]}}